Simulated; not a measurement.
{"formula": "NiIr2O6", "space_group": "P4_2/mnm", "property": "magnetic ground state among collinear orders", "method": {"name": "r²SCAN+U (U = 2.4 eV on Ni)", "program": "The DFT code, and the DFT code for spin–orbit coupling, in r²SCAN's locally collinear form", "known_error": "On oxides and halides with a U in our tests, it told rightly whether a magnet has a net moment or is an antiferromagnet in 158 of 184, missed measured ordered moments by 0.3 μB on average, and gave an order to 10 of 11 that really have none. Its competing phases and elements may have used any of our builds. Put on one zero, their energies agreed within 0.13 meV per atom in nine of ten, but about one magnetic run in fifty ended in another state."}, "notes": ["The moments are spins alone, and a site's is that within a sphere whose radius is about 0.4 of its atom's shortest bond.", "A label such as O2 counts that element's sites, in the structure's order.", "The values with spin–orbit coupling rest on a further run, with no atom moved and the spins started along c. All the others leave it out.", "The polarisation is averaged over about 0.1 eV.", "Moments that are too large can reverse the polarisation's sign, as they do in iron."], "caution": "Some of these results are doubtful; see the notes after them.", "structure": {"cell": {"a": 4.478, "c": 9.306}, "sites": [["Ni", "2a", 0, 0, 0], ["Ir", "4e", 0, 0, 0.3321], ["O", "4f", 0.3109, 0.3109, 0], ["O", "8j", 0.3031, 0.3031, 0.3312]], "relaxed_in": "r²SCAN+U (U = 2.4 eV on Ni)", "starting_structure": "a guess, made by putting other elements into another crystal's structure, and relaxing or resizing it with learned potentials"}, "values": {"magnetic_order": "ferrimagnetic", "kind_of_order_is_decided_in_this_method": true, "net_moment_μB_per_formula_unit": 1.83, "magnetisation_T": 0.23, "site_moments_μB": {"Ni": 1.6, "Ir": [0.27, -0.27], "O2": [0.05, 0.03]}, "spin_polarisation_at_fermi_level_percent": 49, "with_spin_orbit": {"sizes_of_spin_moments_μB": {"Ni": 1.61, "Ir": {"from": 0.07, "to": 0.08}}, "net_spin_moment_μB_per_formula_unit": 1.89}, "without_it_on_the_same_k_points": {"sizes_of_spin_moments_μB": {"Ni": 1.61, "Ir": 0.29}, "net_spin_moment_μB_per_formula_unit": 1.9}, "list_of_orders": [{"order": "parallel spins on Ni with Ir opposed", "energy_meV_per_magnetic_atom": -7.3}, {"order": "parallel spins", "energy_meV_per_magnetic_atom": 0}, {"order": "spins opposed in none of the Ni–Ni pairs at 4.48 Å and all at 5.63 Å", "energy_meV_per_magnetic_atom": 7.3}, {"order": "spins opposed in half of the Ni–Ni pairs at 4.48 Å and half at 5.63 Å", "energy_meV_per_magnetic_atom": 9.8}, {"order": "spins opposed in all of the Ni–Ni pairs at 4.48 Å and half at 5.63 Å", "energy_meV_per_magnetic_atom": 16.4}]}, "ground_state": {"method": "r²SCAN+U", "program": "The DFT code, and the DFT code for spin–orbit coupling, in r²SCAN's locally collinear form", "energy_above_hull_meV_per_atom": 0}, "notes_on_the_results": {"notes": ["By their coarse meshes of k-points, the list's energies can be several meV off.", "This is the lowest state found from 23 collinear starts. The list's distances and energies, per Ni, are from rougher runs with fewer k-points, on the structure relaxed from parallel spins. The lowest of them is this state. The list leaves out the state without moments, which lies at +1214.", "The electrons with a U may settle in several states, and this is the lowest that a search found in this cell.", "The crystal comes out as a metal with its U, which suits insulators: a U favours moments, and an order of charges or orbitals that would open a gap can be missed.", "Spin–orbit coupling takes the ground state's density of states at the Fermi level from 0.29 to 0.39 per eV per atom.", "That build's U acts on slightly different orbitals, and its runs started from the ground state's moments, but not from its filling of the orbitals. The run with the coupling was started afresh, and also from larger moments. The starts ended within 0.1 meV per atom of each other, and the first is given. Of the runs with and without the coupling, the DFT code warned, as it usually does for a metal with a U, that a state with another order of spins, orbitals or charges may be lower and have a gap.", "With spin–orbit coupling, Ir's spin density can point many ways within each atom, and r²SCAN has no unique form for that. The run with it takes the locally collinear form, which follows the spin's direction at each point. The gap and Ir's spin can depend strongly on that choice, and on the code. The projected form, which is the DFT code's default and takes only the spin along one axis, tends to give narrower gaps, and the multicollinear form wider ones. None is known to be the most accurate.", "The integral of the spin density's size, whatever its direction, is 2.21 μB per formula unit with the coupling and 2.85 without it."]}}